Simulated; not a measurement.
{"formula": "Y3Rh8Pt", "space_group": "R-3m", "property": "optical response and colour of a metal", "method": {"name": "r²SCAN", "program": "dft", "known_error": "In our tests on 21 metals, its reflectance near 633 nm missed the measured one by 4 percentage points in the median, but by 19 to 28 in copper, TiN and AuAl₂, and in an earlier test by 38 in VN."}, "notes": ["The spectrum is that of independent particles, without local fields or spin–orbit coupling. The free electrons' damping isn't calculated, but taken as 0.1 eV. The transitions between bands are smeared by 0.1 eV, and their lifetimes, which would smooth peaks and dips, are left out.", "A reflectance is a flat surface's at normal incidence, and the colour is that of its mirror reflection in daylight. They and ε are means over polarisations. The film is free-standing and has that mean ε, and the sunlight is AM1.5G. The sphere is far smaller than the wavelength, and a value for a range is a mean over photon energy.", "The lowest plasmon is taken as the first energy at which ε₁ rises through zero with an ε₂ under 2, or under 5 if that zero is sharp. The strongest peak of energy loss can lie far higher. Over 8 eV ε₁ often grazes zero, so the plasmon can be many eV wide, and another zero could have counted. Its energy hasn't been tested against measurement."], "values": {"unscreened_plasma_energy_of_free_electrons_eV": 3.93, "least_unscreened_plasma_energy_over_polarisations_eV": 3.36, "polarisation_of_plasmon_and_onset": "across c", "lowest_plasmon_eV": 10.17, "interband_onset_eV": null, "reflectance_percent": {"450 nm": 60, "550 nm": 63, "633 nm": 67, "650 nm": 68}, "permittivity_at_633_nm": {"ε1": -12, "ε2": 26}, "interband_ε2": {"0.5 eV": 76, "0.75 eV": 60, "1 eV": 52, "1.25 eV": 53, "1.5 eV": 44, "2 eV": 25, "3 eV": 16, "5 eV": 6.7}, "plasmonic_quality_−ε1/ε2_at_633_nm": 0.46, "colour_CIELAB": {"L*": 84, "a*": 2, "b*": 3, "C*": 3}, "sunlight_absorbed_by_an_opaque_piece_percent": 33, "daylight_through_a_10_nm_film_percent": 19, "width_of_hyperbolic_range_eV": 0.0, "absorption_of_a_small_sphere_in_water_um2_per_um3": {"400 to 700 nm": 12, "700 to 1350 nm": 3.2}, "mean_interband_ε2_from_800_to_2500_nm": 55}, "structure": {"cell": {"a": 5.232, "c": 26.162}, "sites": [["Y", "3a", 0, 0, 0], ["Y", "6c", 0, 0, 0.1377], ["Rh", "6c", 0, 0, 0.3326], ["Rh", "18h", 0.1661, 0.8339, 0.2516], ["Pt", "3b", 0, 0, 0.5]], "relaxed_in": "r²SCAN", "starting_structure": "a guess, made by putting other elements into another crystal's structure, and relaxing or resizing it with learned potentials"}, "ground_state": {"method": "r²SCAN", "program": "dft", "energy_above_hull_meV_per_atom": 0, "magnetic_order": "none"}, "notes_on_the_results": {"notes": ["The free electrons' plasma energy is 3.93 eV (4.2 across c and 3.4 along c). The plasmon is given for light polarised across c, where the crystal conducts best. With the transitions between bands, the lowest plasmon lies at 10.17 eV, where that polarisation's ε₁ rises through zero and ε₂, with the free electrons' part, is 1.2.", "For light polarised across c, the ε₂ of the transitions between bands is already over 1 at 0.3 eV, the lowest energy that is looked at, so no onset is given. A clear window, in which it stays under 1 just above the plasmon, is looked for only where the plasmon lies under 5 eV.", "At 633 nm, depending on the polarisation, it reflects 63% across c and 73% along c, a contrast of 10 points.", "The absorption of a small sphere of it in water has no strong, clear peak between 0.5 and 5 eV, but rises to 81 μm² per μm³ by 5 eV. The sphere's plasmon needs ε₁ near −3.5 and a small ε₂.", "From 0.72 eV to 1.22 eV, ε₁ is negative for one polarisation and positive for another. But to count as hyperbolic it has to be larger in size than ε₂ in both, and no such range is 0.05 eV wide. Within that stretch it comes nearest at 0.88 eV, where ε is −20 + 57i across c and 23 + 53i along c."]}, "run_times": {"this_property": ["r²SCAN single point with independent-particle optics (12 atoms, 338 k-points, 169-point k-mesh for the optics, 218 bands, k·p interpolation between the k-points): 2.4 min on 4 vCPUs (AMD EPYC)."]}}